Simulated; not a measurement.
{"formula": "YGe0.75Co0.25", "space_group": "Cmcm", "property": "random alloy", "of": {"alloy": "YGe1-xCox", "x": 0.25}, "method": {"name": "r²SCAN on a special quasirandom cell of 64 atoms, at 0 K and without the entropy of mixing", "program": "The DFT code, and icet 4.0 for the arrangement", "known_error": "We have no test on such alloys, and in our tests on eight alloys of two metals, the mixing energy missed the measured or fitted one by 17 meV per atom on average, and by 48 in Cu–Au."}, "notes": ["Those differ slightly, which adds to the error of any difference between the runs, and can by itself fail a check.", "The cell's spins were started in the antiferromagnetic order that was found for YCo. No other start was tried, so a lower state may exist, and a real alloy's spins may be disordered. The mixing energy is taken from each end member's own lowest state, which for YGe has no moments.", "In our tests on metals, r²SCAN made strong magnets' moments 14% too large on average, and gave moments to many that have no magnetic order, which can also shift a mixing energy.", "The distances are means over each shared site's 2 nearest atoms.", "Our list of phases has no other structure of this formula, so none was compared.", "r²SCAN puts the magnetic metals Cr, Fe and Co too low in energy beside many of their compounds, so one that has been made can seem unstable, most of all where that element is among its competing phases. In our tests, the formation energies of CoSb, Co₂P, Zr₂Co, HfCo₂, FeGe, FeSi and Cr₃Si lay about 0.1 to 0.2 eV per atom above measured ones, but those of Pt's alloys with Cr or Fe (CrPt₃, FePt, FePt₃ and Fe₃Pt) lay about as far below."], "structure": {"cell": {"a": 4.21, "b": 10.677, "c": 4.007}, "sites": [["Y", "4c", 0, 0.1395, 0.25], [{"Ge": 0.75, "Co": 0.25}, "4c", 0, 0.4246, 0.25]], "relaxed_in": "r²SCAN", "starting_structure": "one between the relaxed YGe and YCo, both begun in the structure of YGe, which is a calculated one from the Materials Project"}, "values": {"mixing_energy_meV_per_atom": 21.1, "interaction_parameter_eV_per_shared_site": 0.225, "formation_energy_eV_per_atom": -0.737, "net_spin_moment_μB_per_atom": null, "mean_sizes_of_spin_moments_in_atomic_spheres_μB": {"Y": 0.06, "Co": 1.53}, "density_g_per_cm3": 5.83, "volume_Å3_per_atom": 22.51, "volume_above_vegards_law_percent": 1.1, "mean_nearest_neighbour_distances_Å": {"Ge–Ge": 2.63, "Ge–Co": 2.53, "Co–Co": 2.26}}, "ground_state": {"method": "r²SCAN", "program": "dft", "energy_above_hull_meV_per_atom": 150}, "notes_on_the_results": {"notes": ["Among measured and predicted phases the hull is of Y4Ge3 (I-43d) and Co, and lies 129 meV per atom below the end members in this structure, from which the mixing energy is taken.", "The mixing energy takes the end members on the cell's own k-points, and would be 21.0 meV per atom with them on their usual meshes. In our tests on small cells of metals, the k-points left errors of up to 4 meV per atom in the mixing energy.", "The cell's net moment of 0.01 μB per atom doesn't count as a value, since it depends on how this one arrangement shares the atoms between the two directions of spin.", "The structure is the supercell's average, in YGe's symmetry, and the atoms lie up to 0.26 Å from its sites. A learned potential took the relaxation's first steps, and DFT finished it.", "The formation energy is relative to hcp Y (ferromagnetic in r²SCAN, unlike the real metal; the moments lower it by about 40 meV per atom), diamond Ge and ferromagnetic fcc Co (lower in r²SCAN than its usual form)."]}, "run_times": {"this_property": ["r²SCAN single point, 20 runs: from 5 s (4 atoms, 120 k-points, spin-polarised) to 18 s (4 atoms, 480 k-points, spin-polarised, light settings) on 4 vCPUs, summing to 3.5 min.", "r²SCAN single point, 10 runs (8 atoms, spin-polarised): from 5 s (256 k-points, light settings) to 14 s (560 k-points) on 16 vCPUs, summing to 90 s.", "r²SCAN single point (64 atoms, 72 k-points, spin-polarised): 8.8 min on 32 vCPUs (AMD EPYC).", "r²SCAN relaxation, 3 runs (4 atoms): from 9 s (200 k-points, spin-polarised, 2 steps) to 16 s (160 k-points, spin-polarised, 11 steps) on 4 vCPUs (AMD EPYC), summing to 35 s.", "r²SCAN relaxation, 4 runs: from 11 s (4 atoms, 480 k-points, spin-polarised, 7 steps) to 38 s (4 atoms, 2,560 k-points, spin-polarised, 6 steps) on 16 vCPUs (AMD EPYC), summing to 75 s.", "r²SCAN single point with band energies (4 atoms, 480 k-points, bands at 401 k-points): 10 s on 4 vCPUs (AMD EPYC).", "r²SCAN single point with band energies, 3 runs (8 atoms, 560 k-points, spin-polarised): from 16 s (bands at 34 k-points) to 40 s (bands at 381 k-points) on 16 vCPUs (AMD EPYC), summing to 76 s.", "The learned potential PET-OMat, first guess at the structure, which DFT may not use (4 atoms): 10 s on 4 vCPUs (AMD EPYC).", "r²SCAN single point (4 atoms, 400 k-points, spin-polarised, light settings): 74 s on 4 vCPUs (Intel Xeon).", "The learned potential PET-OMat, relaxations of the shaken end members, with the choice of their supercell (64 atoms): 16 s on 4 vCPUs (AMD EPYC).", "icet and the learned potential PET-OMat, search for a special quasirandom structure, and its relaxation to start DFT from (64 atoms): 21 s on 4 vCPUs (AMD EPYC).", "r²SCAN relaxation (64 atoms, 36 k-points, spin-polarised, 7 steps): 4.0 h on 16 vCPUs (Intel Xeon).", "Together these used 70 vCPU-hours.", "Its runs, timed or not, include those on its pure end members."]}}